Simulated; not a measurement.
{"series": "The ions of Fe(C4H6)(CO)ₙ, in the gas", "what_changes": "the number of CO ligands, n", "about": "These values are gathered from the members' own records, and the series may have further members that aren't given here. A pair of members is compared in the methods that have both. The methods disagree on it if two put it in opposite orders, each by more than any stated margin, and it's otherwise too close to tell if one is within that margin. Signs are counted likewise. A percentage is null where the mean size is within the margin. Agreement between methods doesn't show that they're right.", "quantities": [{"quantity": "the vertical ionisation energy, in eV", "methods_and_checks": ["Single points in PySCF, in a triple-zeta basis with diffuse functions (quadruple zeta for CCSD(T)), on ωB97X-D3(BJ) structures, with a shared spin–orbit shift and, unless the value is vertical, zero-point energy. A member may never have been made. The check that follows covers only the members that are marked as within it. On 24 measured vertical ionisation energies of transition metals' compounds (d⁰ and d¹⁰ halides and oxides, metallocenes and two carbonyls), ωB97M-V is off by a mean of 0.22 eV (2.3%), which passes the limit of 5% that was set beforehand, as do its trends."], "members": [{"member": "Fe(C4H6)", "note": "In ωB97M-V, Fe(C4H6)⁺ at the neutral's structure is a mixture of spins (⟨S²⟩ is 4.07, against 3.75 for a pure quartet), and no energy is corrected for that.", "ωB97M-V": 6.73, "PBE0-D3(BJ)": 6.88, "r²SCAN-D4": 6.93, "B2GP-PLYP-D3(BJ)": 6.93, "CCSD(T)": 6.95}, {"member": "Fe(C4H6)(CO)", "note": "In the reference determinant of B2GP-PLYP-D3(BJ), Fe(C4H6)(CO)⁺ at the neutral's structure is a mixture of spins (⟨S²⟩ is 4.19, against 3.75 for a pure quartet), which makes B2GP-PLYP-D3(BJ) less sure. In ωB97M-V, Fe(C4H6)(CO) is a mixture of spins (⟨S²⟩ is 2.20, against 2.00 for a pure triplet), and no energy is corrected for that.", "ωB97M-V": 7.0, "PBE0-D3(BJ)": 7.09, "r²SCAN-D4": 7.33, "B2GP-PLYP-D3(BJ)": 7.39, "CCSD(T)": 7.19}, {"member": "Fe(C4H6)(CO)2", "note": "The methods disagree on the spin of Fe(C4H6)(CO)2: the singlet is lower in r²SCAN-D4 and B2GP-PLYP-D3(BJ), by up to 0.87 eV. The relaxed Fe(C4H6)(CO)2 is taken as the triplet in every method. In the reference determinant of B2GP-PLYP-D3(BJ), Fe(C4H6)(CO)2⁺ at the neutral's structure is a mixture of spins (⟨S²⟩ is 4.18, against 3.75 for a pure quartet), which makes B2GP-PLYP-D3(BJ) less sure. Its own record has more doubts.", "ωB97M-V": 7.39, "PBE0-D3(BJ)": 7.52, "r²SCAN-D4": 7.84, "B2GP-PLYP-D3(BJ)": 7.73}, {"member": "Fe(C4H6)(CO)3", "ωB97M-V": 7.98, "PBE0-D3(BJ)": 8.05, "r²SCAN-D4": 8.25, "B2GP-PLYP-D3(BJ)": 8.83}], "agreement": {"margin": 0.05, "all methods": {"on_each_member's_sign": {"agree": 4, "disagree": 0}, "on_each_pair's_order": {"agree": 6, "disagree": 0}}, "PBE0-D3(BJ) against ωB97M-V": {"on_each_member's_sign": {"agree": 4, "disagree": 0}, "on_each_pair's_order": {"agree": 6, "disagree": 0}, "mean_difference": 0.11, "mean_absolute_difference_as_percent_of_the_mean_size": 1.5, "mean_absolute_difference_in_changes_between_members_as_percent_of_their_mean_size": 6.8}, "r²SCAN-D4 against ωB97M-V": {"on_each_member's_sign": {"agree": 4, "disagree": 0}, "on_each_pair's_order": {"agree": 6, "disagree": 0}, "mean_difference": 0.312, "mean_absolute_difference_as_percent_of_the_mean_size": 4.3, "mean_absolute_difference_in_changes_between_members_as_percent_of_their_mean_size": 19.6}, "B2GP-PLYP-D3(BJ) against ωB97M-V": {"on_each_member's_sign": {"agree": 4, "disagree": 0}, "on_each_pair's_order": {"agree": 6, "disagree": 0}, "mean_difference": 0.445, "mean_absolute_difference_as_percent_of_the_mean_size": 6.1, "mean_absolute_difference_in_changes_between_members_as_percent_of_their_mean_size": 48.3}, "CCSD(T) against ωB97M-V": {"on_each_member's_sign": {"agree": 2, "disagree": 0}, "on_each_pair's_order": {"agree": 1, "disagree": 0}, "mean_difference": 0.205, "mean_absolute_difference_as_percent_of_the_mean_size": 3.0, "mean_absolute_difference_in_changes_between_members_as_percent_of_their_mean_size": 11.1}}}, {"quantity": "the adiabatic ionisation energy, in eV", "methods_and_checks": ["Single points in PySCF, in a triple-zeta basis with diffuse functions (quadruple zeta for CCSD(T)), on ωB97X-D3(BJ) structures, with a shared spin–orbit shift and, unless the value is vertical, zero-point energy. A member may never have been made. Each ion has the lowest form that any start reached. Other isomers weren't searched for, and may lie lower. The check that follows covers only the members that are marked as within it. On 23 measured adiabatic ionisation energies of transition metals' compounds (small oxides, carbonyls, Cp compounds and three monofluorides), ωB97M-V is off by a mean of 0.22 eV (2.9%), which passes the limit of 5% that was set beforehand, as do its trends."], "members": [{"member": "Fe(C4H6)", "note": "In the reference determinant of B2GP-PLYP-D3(BJ), Fe(C4H6)⁺ is a mixture of spins (⟨S²⟩ is 4.23, against 3.75 for a pure quartet), which makes B2GP-PLYP-D3(BJ) less sure.", "ωB97M-V": 6.25, "PBE0-D3(BJ)": 6.49, "r²SCAN-D4": 6.6, "B2GP-PLYP-D3(BJ)": 6.4, "CCSD(T)": 6.56}, {"member": "Fe(C4H6)(CO)", "note": "ωB97M-V is 0.37 eV from CCSD(T) for this value, so the main value is unsure. In ωB97M-V, Fe(C4H6)(CO) is a mixture of spins (⟨S²⟩ is 2.20, against 2.00 for a pure triplet), and no energy is corrected for that.", "ωB97M-V": 6.39, "PBE0-D3(BJ)": 6.56, "r²SCAN-D4": 6.93, "B2GP-PLYP-D3(BJ)": 6.57, "CCSD(T)": 6.76}, {"member": "Fe(C4H6)(CO)2", "note": "The methods disagree on the spin of Fe(C4H6)(CO)2: the singlet is lower in r²SCAN-D4 and B2GP-PLYP-D3(BJ), by up to 0.87 eV. The relaxed Fe(C4H6)(CO)2 is taken as the triplet in every method. In the reference determinant of B2GP-PLYP-D3(BJ), Fe(C4H6)(CO)2 is a mixture of spins (⟨S²⟩ is 2.71, against 2.00 for a pure triplet), which makes B2GP-PLYP-D3(BJ) less sure. Its own record has more doubts.", "ωB97M-V": 6.71, "PBE0-D3(BJ)": 6.82, "r²SCAN-D4": 6.97, "B2GP-PLYP-D3(BJ)": 6.39}, {"member": "Fe(C4H6)(CO)3", "ωB97M-V": 7.27, "PBE0-D3(BJ)": 7.49, "r²SCAN-D4": 7.8, "B2GP-PLYP-D3(BJ)": 8.4}], "agreement": {"margin": 0.05, "all methods": {"on_each_member's_sign": {"agree": 4, "disagree": 0}, "on_each_pair's_order": {"agree": 4, "disagree": 1, "too_close_to_tell": 1}}, "PBE0-D3(BJ) against ωB97M-V": {"on_each_member's_sign": {"agree": 4, "disagree": 0}, "on_each_pair's_order": {"agree": 6, "disagree": 0}, "mean_difference": 0.185, "mean_absolute_difference_as_percent_of_the_mean_size": 2.8, "mean_absolute_difference_in_changes_between_members_as_percent_of_their_mean_size": 13.0}, "r²SCAN-D4 against ωB97M-V": {"on_each_member's_sign": {"agree": 4, "disagree": 0}, "on_each_pair's_order": {"agree": 5, "disagree": 0, "too_close_to_tell": 1}, "mean_difference": 0.42, "mean_absolute_difference_as_percent_of_the_mean_size": 6.3, "mean_absolute_difference_in_changes_between_members_as_percent_of_their_mean_size": 30.2}, "B2GP-PLYP-D3(BJ) against ωB97M-V": {"on_each_member's_sign": {"agree": 4, "disagree": 0}, "on_each_pair's_order": {"agree": 4, "disagree": 1, "too_close_to_tell": 1}, "mean_difference": 0.285, "mean_absolute_difference_as_percent_of_the_mean_size": 6.7, "mean_absolute_difference_in_changes_between_members_as_percent_of_their_mean_size": 129.6}, "CCSD(T) against ωB97M-V": {"on_each_member's_sign": {"agree": 2, "disagree": 0}, "on_each_pair's_order": {"agree": 1, "disagree": 0}, "mean_difference": 0.34, "mean_absolute_difference_as_percent_of_the_mean_size": 5.4, "mean_absolute_difference_in_changes_between_members_as_percent_of_their_mean_size": 42.9}}}, {"quantity": "the adiabatic electron affinity, in eV", "methods_and_checks": ["Single points in PySCF, in a triple-zeta basis with diffuse functions (quadruple zeta for CCSD(T)), on ωB97X-D3(BJ) structures, with a shared spin–orbit shift and, unless the value is vertical, zero-point energy. A member may never have been made. Each ion has the lowest form that any start reached. Other isomers weren't searched for, and may lie lower. The check that follows covers only the members that are marked as within it. On 36 measured adiabatic electron affinities of transition metals' compounds (mostly oxides and carbonyls, with only two halides), ωB97M-V is off by a mean of 0.20 eV (9.8%), which passes the limit of 12% that was set beforehand, as do its trends."], "members": [{"member": "Fe(C4H6)", "note": "The methods disagree on the spin of Fe(C4H6)⁻: the sextet is lower in B2GP-PLYP-D3(BJ), by up to 0.07 eV. The relaxed Fe(C4H6)⁻ is taken as the quartet in every method. In ωB97M-V, Fe(C4H6)⁻ is a mixture of spins (⟨S²⟩ is 4.26, against 3.75 for a pure quartet), and no energy is corrected for that.", "ωB97M-V": 0.61, "PBE0-D3(BJ)": 0.48, "r²SCAN-D4": 0.53, "B2GP-PLYP-D3(BJ)": 0.43, "CCSD(T)": 0.51}, {"member": "Fe(C4H6)(CO)", "note": "The double hybrid lies 0.64 eV outside the other functionals' range for this value. Either side may be wrong, as where one determinant describes a species badly. In ωB97M-V, Fe(C4H6)(CO) is a mixture of spins (⟨S²⟩ is 2.20, against 2.00 for a pure triplet), and no energy is corrected for that. Its own record has more doubts.", "ωB97M-V": 0.77, "PBE0-D3(BJ)": 0.89, "r²SCAN-D4": 0.97, "B2GP-PLYP-D3(BJ)": 0.13, "CCSD(T)": 0.86}, {"member": "Fe(C4H6)(CO)2", "note": "The methods disagree on the spin of Fe(C4H6)(CO)2: the singlet is lower in r²SCAN-D4 and B2GP-PLYP-D3(BJ), by up to 0.87 eV. The relaxed Fe(C4H6)(CO)2 is taken as the triplet in every method. In the reference determinant of B2GP-PLYP-D3(BJ), Fe(C4H6)(CO)2 is a mixture of spins (⟨S²⟩ is 2.71, against 2.00 for a pure triplet), which makes B2GP-PLYP-D3(BJ) less sure. Its own record has more doubts.", "ωB97M-V": 1.46, "PBE0-D3(BJ)": 1.63, "r²SCAN-D4": 1.98, "B2GP-PLYP-D3(BJ)": 1.94}, {"member": "Fe(C4H6)(CO)3", "note": "Fe(C4H6)(CO)3⁻ has 2 stretched or broken Fe–C bonds (2.93, 4.04 Å). So this value isn't comparable with an intact ion's. The double hybrid lies 1.21 eV outside the other functionals' range for this value. Either side may be wrong, as where one determinant describes a species badly. In the reference determinant of B2GP-PLYP-D3(BJ), Fe(C4H6)(CO)3⁻ is a mixture of spins (⟨S²⟩ is 1.91, against 0.75 for a pure doublet), which makes B2GP-PLYP-D3(BJ) less sure.", "ωB97M-V": 0.66, "PBE0-D3(BJ)": 0.95, "r²SCAN-D4": 1.05, "B2GP-PLYP-D3(BJ)": -0.55}], "agreement": {"margin": 0.05, "all methods": {"on_each_member's_sign": {"agree": 3, "disagree": 1}, "on_each_pair's_order": {"agree": 3, "disagree": 3}}, "PBE0-D3(BJ) against ωB97M-V": {"on_each_member's_sign": {"agree": 4, "disagree": 0}, "on_each_pair's_order": {"agree": 4, "disagree": 1, "too_close_to_tell": 1}, "mean_difference": 0.112, "mean_absolute_difference_as_percent_of_the_mean_size": 20.3, "mean_absolute_difference_in_changes_between_members_as_percent_of_their_mean_size": 49.2}, "r²SCAN-D4 against ωB97M-V": {"on_each_member's_sign": {"agree": 4, "disagree": 0}, "on_each_pair's_order": {"agree": 4, "disagree": 1, "too_close_to_tell": 1}, "mean_difference": 0.258, "mean_absolute_difference_as_percent_of_the_mean_size": 34.0, "mean_absolute_difference_in_changes_between_members_as_percent_of_their_mean_size": 74.8}, "B2GP-PLYP-D3(BJ) against ωB97M-V": {"on_each_member's_sign": {"agree": 3, "disagree": 1}, "on_each_pair's_order": {"agree": 4, "disagree": 1, "too_close_to_tell": 1}, "mean_difference": -0.388, "mean_absolute_difference_as_percent_of_the_mean_size": 71.7, "mean_absolute_difference_in_changes_between_members_as_percent_of_their_mean_size": 207.9}, "CCSD(T) against ωB97M-V": {"on_each_member's_sign": {"agree": 2, "disagree": 0}, "on_each_pair's_order": {"agree": 1, "disagree": 0}, "mean_difference": -0.005, "mean_absolute_difference_as_percent_of_the_mean_size": 13.8, "mean_absolute_difference_in_changes_between_members_as_percent_of_their_mean_size": 118.7}}}, {"quantity": "the peak of the total cross section for ionisation by electrons, in Å²", "methods_and_checks": ["The binary-encounter-Bethe (BEB) model, on PySCF's Hartree–Fock orbitals with its threshold moved to DFT's ionisation energy, or on G₀W₀'s levels from ωB97X-D3(BJ). Both have core potentials beyond Ne. On 1 measured peak cross section of a transition metal's compound, BEB on Hartree–Fock's levels is off by 0.30 Å² (2.0%), but that is too few to judge."], "members": [{"member": "Fe(C4H6)", "BEB on Hartree–Fock's levels": 13.0, "BEB on G₀W₀'s levels": 15.1}, {"member": "Fe(C4H6)(CO)", "note": "In ωB97M-V, Fe(C4H6)(CO) is a mixture of spins (⟨S²⟩ is 2.20, against 2.00 for a pure triplet), and no energy is corrected for that.", "BEB on Hartree–Fock's levels": 14.8, "BEB on G₀W₀'s levels": 18.1}, {"member": "Fe(C4H6)(CO)2", "note": "The methods disagree on the spin of Fe(C4H6)(CO)2: the singlet is lower in r²SCAN-D4 and B2GP-PLYP-D3(BJ), by up to 0.87 eV. The relaxed Fe(C4H6)(CO)2 is taken as the triplet in every method. In the reference determinant of B2GP-PLYP-D3(BJ), Fe(C4H6)(CO)2 is a mixture of spins (⟨S²⟩ is 2.71, against 2.00 for a pure triplet), which makes B2GP-PLYP-D3(BJ) less sure.", "BEB on Hartree–Fock's levels": 16.7, "BEB on G₀W₀'s levels": 20.7}, {"member": "Fe(C4H6)(CO)3", "BEB on Hartree–Fock's levels": 19.1, "BEB on G₀W₀'s levels": 23.1}], "agreement": {"BEB on G₀W₀'s levels against BEB on Hartree–Fock's levels": {"on_each_member's_sign": {"agree": 4, "disagree": 0}, "on_each_pair's_order": {"agree": 6, "disagree": 0}, "mean_difference": 3.35, "mean_absolute_difference_as_percent_of_the_mean_size": 21.1, "mean_absolute_difference_in_changes_between_members_as_percent_of_their_mean_size": 31.7}}}, {"quantity": "the mean static electronic polarisability, in Å³", "methods_and_checks": ["ωB97M-V without its VV10 term, in PySCF, with all electrons in x2c-TZVPPall and diffuse functions. The polarisability is the electronic part alone, from the dipole in small static fields. The check that follows covers only the members that are marked as within it. On 16 measured polarisabilities (of hydrides, halides, three metallocenes and OsO4), ωB97M-V is off by a mean of 0.31 Å³ (3.6%), which passes the limit of 6% that was set beforehand, as do its trends."], "members": [{"member": "Fe(C4H6)", "ωB97M-V": 13.8}, {"member": "Fe(C4H6)(CO)", "note": "In ωB97M-V, Fe(C4H6)(CO) is a mixture of spins (⟨S²⟩ is 2.20, against 2.00 for a pure triplet), and no energy is corrected for that.", "ωB97M-V": 14.2}, {"member": "Fe(C4H6)(CO)2", "note": "The methods disagree on the spin of Fe(C4H6)(CO)2: the singlet is lower in r²SCAN-D4 and B2GP-PLYP-D3(BJ), by up to 0.87 eV. The relaxed Fe(C4H6)(CO)2 is taken as the triplet in every method. In the reference determinant of B2GP-PLYP-D3(BJ), Fe(C4H6)(CO)2 is a mixture of spins (⟨S²⟩ is 2.71, against 2.00 for a pure triplet), which makes B2GP-PLYP-D3(BJ) less sure.", "ωB97M-V": 16.6}, {"member": "Fe(C4H6)(CO)3", "ωB97M-V": 17.4}]}]}